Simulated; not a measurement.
{"formula": "La4AuAl", "space_group": "P2_1/m", "property": "optical response and colour of a metal", "method": {"name": "r²SCAN", "program": "dft", "known_error": "In our tests on 21 metals, its reflectance near 633 nm missed the measured one by 4 percentage points in the median, but by 19 to 28 in copper, TiN and AuAl₂, and in an earlier test by 38 in VN."}, "notes": ["The spectrum is that of independent particles, without local fields or spin–orbit coupling. The free electrons' damping isn't calculated, but taken as 0.1 eV. The transitions between bands are smeared by 0.1 eV, and their lifetimes, which would smooth peaks and dips, are left out.", "A reflectance is a flat surface's at normal incidence, and the colour is that of its mirror reflection in daylight. They and ε are means over polarisations. The film is free-standing and has that mean ε, and the sunlight is AM1.5G. The sphere is far smaller than the wavelength, and a value for a range is a mean over photon energy.", "r²SCAN misplaces the f levels of La, so the transitions from or to them are unreliable.", "The lowest plasmon is taken as the first energy at which ε₁ rises through zero with an ε₂ under 2, or under 5 if that zero is sharp. The strongest peak of energy loss can lie far higher. Over 8 eV ε₁ often grazes zero, so the plasmon can be many eV wide, and another zero could have counted. Its energy hasn't been tested against measurement."], "structure": {"cell": {"a": 5.522, "b": 7.277, "c": 9.155, "beta": 97.58}, "sites": [["La", "2e", 0.1875, 0.25, 0.0589], ["La", "2e", 0.7852, 0.25, 0.6162], ["La", "4f", 0.3134, 0.5202, 0.7176], ["Au", "2e", 0.6698, 0.25, 0.9413], ["Al", "2e", 0.2331, 0.25, 0.4156]], "relaxed_in": "r²SCAN", "starting_structure": "a calculated one from the Alexandria database"}, "values": {"unscreened_plasma_energy_of_free_electrons_eV": 2.42, "least_unscreened_plasma_energy_over_polarisations_eV": 2.31, "polarisation_of_plasmon_and_onset": "in the direction in which the crystal conducts best", "lowest_plasmon_eV": 11.5, "interband_onset_eV": null, "reflectance_percent": {"450 nm": 60, "550 nm": 65, "633 nm": 65, "650 nm": 65}, "permittivity_at_633_nm": {"ε1": -9.8, "ε2": 23}, "interband_ε2": {"0.5 eV": 79, "0.75 eV": 54, "1 eV": 44, "1.25 eV": 38, "1.5 eV": 32, "2 eV": 22, "3 eV": 8.9, "5 eV": 5.4}, "plasmonic_quality_−ε1/ε2_at_633_nm": 0.43, "colour_CIELAB": {"L*": 84, "a*": -1, "b*": 4, "C*": 5}, "sunlight_absorbed_by_an_opaque_piece_percent": 35, "daylight_through_a_10_nm_film_percent": 23, "width_of_hyperbolic_range_eV": 0.0, "absorption_of_a_small_sphere_in_water_um2_per_um3": {"400 to 700 nm": 19, "700 to 1350 nm": 4.1}, "mean_interband_ε2_from_800_to_2500_nm": 46}, "ground_state": {"method": "r²SCAN", "program": "dft", "energy_above_hull_meV_per_atom": 42, "magnetic_order": "none"}, "notes_on_the_results": {"notes": ["The free electrons' plasma energy is 2.42 eV (2.6 perpendicular to the bc plane, 2.4 along b and 2.3 along c). The plasmon is given for light polarised in the direction in which the crystal conducts best. That polarisation's ε₁ first rises through zero at 0.88 eV, but with an ε₂ of 42 that is too damped to count as a plasmon. The lowest zero that is sharp, or has little loss, is the plasmon at 11.50 eV.", "For light polarised in the direction in which the crystal conducts best, the ε₂ of the transitions between bands is already over 1 at 0.3 eV, the lowest energy that is looked at, so no onset is given. A clear window, in which it stays under 1 just above the plasmon, is looked for only where the plasmon lies under 5 eV.", "The absorption of a small sphere of it in water has no strong, clear peak between 0.5 and 5 eV, but rises to 86 μm² per μm³ by 5 eV. The sphere's plasmon needs ε₁ near −3.5 and a small ε₂.", "From 0.45 eV to 1.36 eV, ε₁ is negative for one polarisation and positive for another. But to count as hyperbolic it has to be larger in size than ε₂ in both, and no such range is 0.05 eV wide. Within that stretch it comes nearest at 1.04 eV, where ε is −9.0 + 49i nearly perpendicular to the ab plane and 5.9 + 41i at 7° from a."]}, "run_times": {"this_property": ["r²SCAN single point with independent-particle optics (12 atoms, 180 k-points, 263 bands, k·p interpolation between the k-points): 2.0 min on 16 vCPUs (AMD EPYC)."]}}